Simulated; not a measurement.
{"formula": "Li8CeO6", "space_group": "R-3", "property": "lattice thermal conductivity", "of": {"temperature_K": 300}, "method": {"name": "the phonons' Boltzmann equation with three-phonon, four-phonon and isotope scattering, and wave-like tunnelling between branches, on forces from r²SCAN", "program": "The DFT code, phono3py 4.13 and FourPhonon 1.3, with our own scripts for the force constants", "known_error": "In our test of r²SCAN near 300 K on 7 crystals with such strongly damped phonons, it was typically a factor of 1.4 from the measured value, and mostly too low."}, "notes": ["The crystal is taken as perfectly ordered, and any mixing of its elements on one kind of site, as in a solid solution, would usually lower the conductivity, and greatly if their masses differ widely.", "The conductivity is a mean over directions, for the perfect lattice as it is at 0 K, whether or not that survives to this temperature.", "The force constants were fitted to the forces in 92 randomly displaced supercells, with Born charges found by perturbation theory with r²SCAN.", "The strongest bonds set the cubic forces' share, which says little of a loosely held atom.", "The carriers' medians are weighted by the heat that each mode carries, and that of the free path needn't be the product of the other two. These medians follow whichever modes still carry the heat, so more scattering can raise them.", "Branches are counted from the lowest at each wavevector.", "The phonons' mesh has 441 wavevectors, and a listed mode's share of the heat is that of all its equivalent wavevectors together. The modes nearest Γ also stand for the longer waves that the mesh misses, so their shares, and those of the lowest frequencies, depend on the mesh.", "Tunnelling between branches is in the conductivity, and is left out of the shares of the heat and of the medians.", "An element's sites are numbered in the order in which the structure lists them.", "Wavevectors q are in the reciprocal axes of the conventional cell.", "The remaining notes are on the crystal's structure and ground state.", "The gap in r²SCAN is typically 20 to 30% too narrow, by our tests."], "caution": "Some of these results are doubtful; see the notes after them.", "values": {"conductivity_W_per_m_K": 3.1, "conductivity_by_axis_W_per_m_K": {"a": 3.1, "b": 3.1, "c": 3.1}, "isotopically_pure_conductivity_W_per_m_K": 3.1, "conductivity_in_100_nm_grains_W_per_m_K": 2.5, "conductivity_by_axis_within_one_100_nm_grain_W_per_m_K": {"a": 2.5, "b": 2.5, "c": 2.5}, "frequency_below_which_heat_is_carried_in_100_nm_grains_cm-1": {"50%": 73, "90%": 223}, "percent_of_heat_by_the_lowest_three_branches_in_100_nm_grains": 83, "lattice_thermal_diffusivity_mm2_per_s": 0.97, "isochoric_heat_capacity_MJ_per_m3_K": 3.22, "heat_carriers": {"median_free_path_nm": 25, "median_speed_km_per_s": 4.0, "median_lifetime_ps": 5.6, "percent_of_heat_capacity_that_carries_half_the_heat": 0.32}, "frequency_below_which_heat_is_carried_cm-1": {"50%": 65, "90%": 169}, "percent_of_heat_by_frequency_cm-1": {"0 to 50": 38, "50 to 100": 40, "100 to 150": 10, "150 to 200": 3, "200 to 250": 2, "250 to 300": 1, "over 300": 5}, "percent_of_heat_by_branch": {"1": 22, "2": 38, "3": 28, "4": 1, "5": 1, "6": 1, "7 to 45": 9}, "modes_that_carry_the_most_heat": [{"branch": 2, "at": "q = (1/7, 0, 0)", "equivalent_wavevectors": 6, "frequency_cm-1": 45, "speed_km_per_s": 4.5, "lifetime_ps": 17, "percent_of_heat": 11.4}, {"branch": 3, "at": "q = (1/7, 0, 0)", "equivalent_wavevectors": 6, "frequency_cm-1": 66, "speed_km_per_s": 6.2, "lifetime_ps": 7.5, "percent_of_heat": 9.6}, {"branch": 3, "at": "q = (0, 1/7, 1/3)", "equivalent_wavevectors": 6, "frequency_cm-1": 82, "speed_km_per_s": 6.3, "lifetime_ps": 4.7, "percent_of_heat": 5.0}, {"branch": 2, "at": "q = (1/7, 0, 1/3)", "equivalent_wavevectors": 6, "frequency_cm-1": 49, "speed_km_per_s": 4.6, "lifetime_ps": 8.0, "percent_of_heat": 4.5}, {"branch": 1, "at": "q = (1/7, 0, 1/3)", "equivalent_wavevectors": 6, "frequency_cm-1": 48, "speed_km_per_s": 4.3, "lifetime_ps": 7.7, "percent_of_heat": 3.8}, {"branch": 2, "at": "q = (0, 0, 1/3)", "equivalent_wavevectors": 2, "frequency_cm-1": 28, "speed_km_per_s": 4.0, "lifetime_ps": 30, "percent_of_heat": 3.7}, {"branch": 1, "at": "q = (0, 0, 1/3)", "equivalent_wavevectors": 2, "frequency_cm-1": 28, "speed_km_per_s": 4.0, "lifetime_ps": 30, "percent_of_heat": 3.7}, {"branch": 3, "at": "q = (1/7, 0, 1/3)", "equivalent_wavevectors": 6, "frequency_cm-1": 78, "speed_km_per_s": 6.0, "lifetime_ps": 3.5, "percent_of_heat": 3.4}], "heat_capacity_weighted_anharmonic_linewidth_percent_of_frequency": 7.6, "cubic_forces_at_classical_thermal_displacements_percent_of_harmonic": 18, "four_phonon_percent_of_heat_carrying_phonons_scattering": 11, "tunnelling_percent_of_conductivity": 26}, "structure": {"cell": {"a": 5.584, "c": 16.079}, "sites": [["Li", "6c", 0, 0, 0.3573], ["Li", "18f", 0.0195, 0.3109, 0.2093], ["Ce", "3a", 0, 0, 0], ["O", "18f", 0.0059, 0.3562, 0.7526]], "relaxed_in": "r²SCAN", "starting_structure": "a calculated one from the Materials Project"}, "ground_state": {"method": "r²SCAN", "program": "dft", "energy_above_hull_meV_per_atom": 16, "magnetic_order": "none"}, "notes_on_the_results": {"notes": ["The conductivity would be 10% higher without four-phonon scattering, and unchanged in the relaxation-time approximation.", "Our own correction for the longest sound waves, which phono3py's mesh samples poorly, gives 16% of the conductivity.", "The grains' walls are taken to scatter every phonon. The conductivity in grains includes 0.80 W/(m K) of tunnelling, which was calculated again with the walls' scattering added to the modes' widths. The values by axis within one grain include tunnelling.", "Tunnelling isn't calculated again for the mean values without four-phonon scattering and with one isotope of each element, but is held at 0.81 W/(m K).", "By the fitted force constants, the lowest optical mode at Γ is 160 cm⁻¹, with 76% of its kinetic energy on Li (67% on Li1) and 24% on O; and the lowest mode of the waves that double the cell, at q = (0, 1/2, 1), is 93 cm⁻¹, with 61% of its kinetic energy on Ce, 20% on Li (12% on Li1) and 19% on O. A mode can be low because its atoms are heavy, so these shares needn't show which atom is held most loosely.", "At 300 K its phonons are strongly damped. Heat then also shifts their frequencies, which is left out, and can change the value by a third or more.", "A separate calculation of its harmonic spectrum, by frozen waves, found no imaginary mode at its own wavevectors."]}, "run_times": {"this_property": ["Drawing of randomly displaced supercells: 3 s on 4 vCPUs (Intel Xeon).", "r²SCAN single point, 46 runs: from 12 s (60 atoms, 6 k-points) to 19 s (75 atoms, 4 k-points) on 4 vCPUs (AMD EPYC), summing to 11 min.", "r²SCAN single point, 50 runs: from 5 s (75 atoms, 6 k-points) to 12 s (75 atoms, 2×2×2 k-mesh) on 16 vCPUs (AMD EPYC), summing to 6.7 min.", "r²SCAN DFPT permittivity and Born charges with their ground state (15 atoms, 100 k-points): 54 s on 16 vCPUs (AMD EPYC).", "phono3py and FourPhonon, phonon Boltzmann transport with three-phonon scattering and randomly sampled four-phonon processes, after a fit of force constants to given forces (15 atoms, 441 three-phonon q-points): 4.0 min on 16 vCPUs (Intel Xeon).", "Together these used 3.9 vCPU-hours."]}}